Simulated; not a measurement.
{"formula": "Ca2SiO4", "space_group": "P2_1/c", "property": "spin–orbit splittings at the band edges", "method": {"name": "r²SCAN with spin–orbit coupling", "program": "dft", "known_error": "In our tests on 11 semiconductors with no atom heavier than tellurium, r²SCAN's split-off energies were typically 5% under the measured ones (in Carrier and Wei, arXiv:cond-mat/0403409), while its gaps are usually too narrow, and its spin splittings have had only one test against measurement (Sakano et al., arXiv:1205.3005)."}, "notes": ["The bands, and so the gap, were made self-consistent with spin–orbit coupling, with no atom moved.", "The crystal has an inversion, which with time reversal keeps every level twofold, so no band's spins are split.", "Coordinates of k are in the reciprocal axes of the conventional cell.", "The remaining notes are on the crystal's structure and ground state.", "A real form can lie above another if it is made at high pressure or temperature. DFT can also misrank two forms, as r²SCAN puts rutile above anatase, and hcp Co above bcc.", "The gap in r²SCAN is typically 20 to 30% too narrow, by our tests."], "values": {"r²SCAN_gap_without_the_coupling_eV": 5.05, "r²SCAN_gap_with_the_coupling_eV": 5.05, "valence_top_at": "near k = (0, 0.38, 0)", "conduction_bottom_at": "Γ", "valence_spin_splitting_meV": 0, "valence_spin_splitting_coefficient_α_eV_Å": 0, "conduction_spin_splitting_meV": 0, "conduction_spin_splitting_coefficient_α_eV_Å": 0}, "structure": {"cell": {"a": 8.336, "b": 9.636, "c": 9.965, "beta": 97.06}, "sites": [["Ca", "4e", 0.1234, 0.0491, 0.2904], ["Ca", "4e", 0.1716, 0.0788, 0.9284], ["Ca", "4e", 0.3206, 0.0745, 0.5965], ["Ca", "4e", 0.3996, 0.7171, 0.5624], ["Si", "4e", 0.0199, 0.7042, 0.9299], ["Si", "4e", 0.4519, 0.0691, 0.1934], ["O", "4e", 0.0659, 0.1217, 0.7042], ["O", "4e", 0.0393, 0.6304, 0.4019], ["O", "4e", 0.1136, 0.1926, 0.4627], ["O", "4e", 0.1912, 0.6275, -0.0174], ["O", "4e", 0.2868, -0.0139, 0.1337], ["O", "4e", 0.4006, 0.0355, 0.8308], ["O", "4e", 0.4508, 0.0905, 0.3572], ["O", "4e", 0.4611, 0.217, 0.1172]], "relaxed_in": "r²SCAN", "starting_structure": "a measured one from the Crystallography Open Database"}, "ground_state": {"method": "r²SCAN", "program": "dft", "energy_above_hull_meV_per_atom": 16, "magnetic_order": "none"}, "notes_on_the_results": {"notes": ["Without the coupling, neither edge is a threefold level that lies clear of the other bands, so no split-off energy is given.", "The remaining notes are on the crystal's structure and ground state.", "The crystal lies 16 meV per atom above another structure of this formula, a measured one (COD 9014595) in space group Pnma."]}, "run_times": {"this_property": ["r²SCAN+SOC single point with band energies (56 atoms, 12 k-points, with a search for the band edges over many further k-points): 86 s on 16 vCPUs (AMD EPYC)."]}}